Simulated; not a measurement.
{"property": "capture of carriers at a defect's level", "host": "monoclinic HfO₂", "formula": "HfO2", "space_group": "P2_1/c", "defect": "N on a site of O next to an interstitial Cu", "symbol": "N_O–Cu_i", "level": "(-1/-2)", "lies_on": "site 1 of O's 2 kinds (4 Hf at a mean 2.20 Å in the crystal)", "series": ["Capture at the levels of N_O–Cu_i in monoclinic HfO₂", "Capture at the (-1/-2) level of N_O in monoclinic HfO₂, alone and with a neighbouring defect", "Capture at the (-1/-2) level of Cu_i in monoclinic HfO₂, alone and with a neighbouring defect"], "method": "Every value is calculated by DFT, and not measured, in our plane-wave PAW DFT code. Each is under its method's name: the screened hybrid HSE06; DD-r²SCAN, which is r²SCAN with a share of 1/ε∞ = 0.22 of unscreened exact exchange; the middle-range hybrid HISS; or plain r²SCAN, whose gap is too narrow. The cell has 144 sites, on r²SCAN's lattice, with one mean-value k-point and smooth cutoffs centred on 510 eV (HSE06 and HISS) and 540 eV (DD-r²SCAN and r²SCAN). Each charge's start came from a search of many sites, shapes and spins in r²SCAN and HSE06, on an earlier build. HSE06 relaxed those starts. To find two states that a downhill path joins, one charge's structure is then given the other charge and relaxed. Each method relaxed both states at those spins, and followed each along the line through the minima, with closed shells kept unpolarised. Lower electronic states were searched for at both minima's structures, and not at the other points. The points take a looser SCF tolerance than the default, which moved a test's energy by under 0.2 meV. Where the carrier leaves its orbital on the defect, the difference of the two curves is extended as a straight line. Levels have Kumagai and Oba's correction (Phys. Rev. B 89, 195205), and count from that method's own band edges. The ions beyond the cell are added, as a second vibration that a point charge displaces, to the relaxation energies, Huang–Rhys factors, light, barriers and cross-sections. Cross-sections follow Alkauskas, Yan and Van de Walle (Phys. Rev. B 90, 075202), on each method's anharmonic curves. All take HSE06's electron–phonon coupling with the bands within 26 meV of the edge, uncorrected for the cell's charge, and a point charge's Sommerfeld factor at HSE06's harmonic mean mass. That analysis is by our own code. There is no spin–orbit coupling, dispersion term, vibrational entropy or narrowing of the gap by vibrations.", "lab_check": {"result": "This kind missed most of the marks that were set before it was compared with measurements. Only its levels passed. The figures are HSE06's, mostly for Si, Ge and GaN, and no gate oxide or silicon nitride was checked.", "levels": "Passed in HSE06 and DD-r²SCAN, and missed in the other two. 55 of 57 were found, and missed by 0.13 eV on average (10% of the gap), and by up to 0.67. DD-r²SCAN's missed by 0.13, HISS's by 0.18 and r²SCAN's by 0.28. Differences within a host missed by 0.14 eV, which is 90% of their mean size, though those over 0.2 eV had the right sign in 93% of pairs. The only three in oxides (Ga₂O₃ and ZnO) were all about 0.4 eV too shallow (34 to 71% of their depth). HSE06's gaps of GaN and AlN are 8% too narrow, and the other hybrids' 5 to 16% too wide. Oxides' gaps may be further off.", "relaxation_energies": "Missed. 20 were too large by 0.17 eV on average (53% of the measured mean), as an offset and not a factor, and the other hybrids' were larger still. In GaN about 0.07 eV of that comes from how the measured ones are defined. Changes within a host were good to 28%, and those over 0.1 eV had the right sign in 96% of pairs. Ten phonon energies were 37% too low, largely as they leave out the ions beyond the cell.", "light": "Missed. All 16 energies were too low, by 0.45 eV on average (17%; DD-r²SCAN's missed by 12% and HISS's by 11%) and by up to 1.3 in ZnO, though changes over 0.2 eV within a host all had the right sign. Ten widths in GaN were within 11% on average, but their order was unreliable.", "cross_sections": "Missed badly. 30 of 44 got a value. The 16 that release under three times their relaxation energy were off by a median factor of 10, and by up to 10⁵. The other 14 were off by a median factor of about 6,000, and by up to 10¹⁰ or more, nearly all too low, as were all 7 at attractive centres.", "barriers": "Missed. The cross-sections' own had a value for only 11, which missed by 0.02 eV on average, or as much as their size. Of the 16 classical barriers on the curves, 8 were under 0.1 eV, and the rest were 0.12 to 2.3 eV. So a high barrier or a small cross-section here doesn't show that the real capture is slow."}, "known_error": "A random sample, of 69 levels of 25 defects, was repeated in HSE06 in a cell about twice as large, at one k-point. In gaps over 2 eV the levels moved by 0.3% of the gap on average, the relaxation energies by 1.5% of their mean and the barriers by 5% of theirs. In narrower gaps those were 1.3%, 7% and 27%, the last mostly in a few cases. Cross-sections typically moved under twofold, but at worst by over 10⁵ (in Ge). By the later, fuller set of those repeats, about one in nine distances between the minima, and one in seven Huang–Rhys factors, moved by 10% or more. Searching 26 crossings in all coordinates changed their barriers by about 20% of their mean, and lowered 5 by over 0.1 eV. In a small cell, VASP's HSE06 repeated 172 sums of the two relaxation energies to 0.3% of their mean in the wider gaps, and to 0.5% in the narrower. In one more it ended in another electronic state, and was 55% higher. A barrier that rests on an extended curve is rough. Searching 61 defects again, with three times the random moves, found a lower state at 7 of their 183 stable charges (4%).", "definitions": "Q is the mass-weighted distance along the straight line from the higher charge's minimum (x = 0) to the lower's (x = 1). A charge's relaxation energy is its energy at the other's structure above its own minimum. Its phonon energy is from the cell's curvature along Q about that minimum, and its Huang–Rhys factor counts the phonons in its relaxation. A barrier on the curves is the least classical energy at which the two states meet, with the carrier at its band's edge. Tunnelling or a crossing off the line can make a real activation energy far lower, and a repulsive centre's field adds to it. Marcus's is (released − λ)²/4λ, for the mean relaxation energy λ, where the two are within twofold. A capture is inverted if it releases more than the final charge's relaxation energy. Light's energies are vertical ones, between the level and that band's edge. They're given where they lie in the gap and both charges keep the carrier on the defect, and don't show that it glows. A width is at half height, for a Gaussian. It takes one vibration along the line for all those in the cell, and so is narrower than they would give wherever soft and stiff ones both take part. A cross-section is for direct capture by many phonons alone, into one final structure, and is the coefficient over √(3kT/m), with the density-of-states mass. It leaves out capture through excited or hydrogen-like states, other vibrations, Auger capture and light, so a real one can be far larger. The carrier is taken to be in its band, though many oxides trap holes by themselves. A host's atom between the sites, with an empty site beside it, has sometimes just swung aside by about 1 Å, with its bonds whole. A small v is a vacancy.", "notes_with_values_in_HSE06_unless_they_name_another_method": ["In this host HSE06 traps a hole with no defect, about 0.11 eV from its band's edge. So a defect binds one only by as much as its level is deeper than that.", "Some of these results are doubtful; see the notes after them."], "band_gap_eV": {"HSE06": 5.72, "DD-r²SCAN": 6.58, "HISS": 6.58, "r²SCAN": 4.59}, "level_above_valence_band_eV": {"HSE06": 4.93, "DD-r²SCAN": 5.46, "HISS": 5.67, "r²SCAN": 4.08}, "distance_between_the_minima_u½Å": {"HSE06": 6.63, "DD-r²SCAN": 6.74, "HISS": 6.81, "r²SCAN": 6.63}, "longest_move_of_an_atom_Å": {"HSE06": 0.83, "DD-r²SCAN": 0.84, "HISS": 0.85, "r²SCAN": 0.84}, "part_of_each_relaxation_energy_from_ions_beyond_the_cell_eV": 0.28, "states": [{"charge": -1, "net_spin_μB": 1, "structure_in_HSE06": "One N lies on a 4-fold site of O, with 1 Cu at 2.02 Å, 4 Hf at 2.10 to 2.21 Å and 3 O at 2.56 to 2.72 Å. One Cu lies between the sites, with 3 O at 1.98 to 2.39 Å, 1 N at 2.02 Å and 5 Hf at 2.53 to 2.77 Å. Those two atoms are 2.02 Å apart.", "relaxation_energy_eV": {"HSE06": 1.73, "DD-r²SCAN": 1.79, "HISS": 1.85, "r²SCAN": 1.67}, "phonon_energy_meV": {"HSE06": 26, "DD-r²SCAN": 27, "HISS": 27, "r²SCAN": 26}, "Huang_Rhys_factor": {"HSE06": 58.0, "DD-r²SCAN": 60.0, "HISS": 62.0, "r²SCAN": 56.0}}, {"charge": -2, "net_spin_μB": 0, "structure_in_HSE06": "One O lies between the sites, with 4 Hf at 2.09 to 2.51 Å and 3 O at 2.37 to 2.58 Å. One Cu lies between the sites, with 2 O at 1.96 to 2.30 Å, 1 N at 2.01 Å and 5 Hf at 2.54 to 2.73 Å. A 3-fold site of O is empty, 1.09 Å from the O, 3.63 Å from the N and 1.73 Å from the Cu.", "relaxation_is_a_rough_one_from_an_extended_curve_in": "r²SCAN", "relaxation_energy_eV": {"HSE06": 1.19, "DD-r²SCAN": 1.23, "HISS": 1.28, "r²SCAN": 1.1}, "phonon_energy_meV": {"HSE06": 23, "DD-r²SCAN": 24, "HISS": 24, "r²SCAN": 23}, "Huang_Rhys_factor": {"HSE06": 42.0, "DD-r²SCAN": 43.0, "HISS": 44.0, "r²SCAN": 38.0}}], "electron_capture": {"reaction": "N_O–Cu_i(-1) + e⁻ → N_O–Cu_i(-2)", "centre": "repulsive", "energy_released_eV": {"HSE06": 0.79, "DD-r²SCAN": 1.12, "HISS": 0.9, "r²SCAN": 0.5}, "barrier_on_the_curves_eV": {"DD-r²SCAN": 0.01, "HISS": 0.09}, "Marcus's_barrier_eV": {"HSE06": 0.08, "DD-r²SCAN": 0.02, "HISS": 0.07, "r²SCAN": 0.14}, "absorbed_light_that_frees_the_carrier_eV": {"HSE06": 2.52, "DD-r²SCAN": 2.92, "HISS": 2.76, "r²SCAN": 2.18}, "direct_multiphonon_cross_section_at_300_K_cm²": {"HSE06": 1.8e-17, "DD-r²SCAN": 3.8e-16, "HISS": 3e-17, "r²SCAN": 1e-19}, "its_range_among_the_hybrids_in_decades": 1.3, "in_HSE06": {"coupling_eV_per_u½Å": 0.016, "coupling_taken_at": "N_O–Cu_i(-2)", "Sommerfeld_factor_at_300_K": 0.009, "coefficient_at_300_K_cm³_per_s": 1.7e-10, "cross_section_cm²": {"150 K": 1.2e-18, "450 K": 6.5e-17}, "its_activation_energy_near_300_K_eV": 0.09}}, "hole_capture": {"reaction": "N_O–Cu_i(-2) + h⁺ → N_O–Cu_i(-1)", "centre": "attractive", "energy_released_eV": {"HSE06": 4.93, "DD-r²SCAN": 5.46, "HISS": 5.67, "r²SCAN": 4.08}, "barrier_on_the_curves_eV": {"HSE06": "over 2.5", "DD-r²SCAN": "over 2.5", "HISS": "over 2.5"}, "Marcus's_barrier_eV": {"HSE06": 2.07, "DD-r²SCAN": "over 2.5", "HISS": "over 2.5", "r²SCAN": 1.31}, "emitted_light_eV": {"HSE06": 3.2, "DD-r²SCAN": 3.66, "HISS": 3.82, "r²SCAN": 2.41}, "its_width_at_0_K_eV": {"HSE06": 0.47, "DD-r²SCAN": 0.48, "HISS": 0.48, "r²SCAN": 0.47}, "doubts_on_the_cross_section": "An attractive centre often captures much faster through its hydrogen-like states.", "direct_multiphonon_cross_section_at_300_K_cm²": {"HSE06": "under 1e-24", "DD-r²SCAN": "under 1e-24", "HISS": "under 1e-24", "r²SCAN": "under 1e-24"}, "in_HSE06": {"coupling_eV_per_u½Å": 0.011, "coupling_taken_at": "N_O–Cu_i(-1)", "Sommerfeld_factor_at_300_K": 30.0}}, "agreement_between_methods": {"the_level_lies": {"in the gap's upper half": "HSE06, DD-r²SCAN, HISS and r²SCAN"}, "the_lower_barrier_on_the_curves_is": {"the electron's": "HSE06, DD-r²SCAN, HISS and r²SCAN"}, "the_electron's_capture_is": {"not inverted": "HSE06, DD-r²SCAN, HISS and r²SCAN"}, "the_hole's_capture_is": {"inverted": "HSE06, DD-r²SCAN, HISS and r²SCAN"}, "range_of_λ_among_the_hybrids_as_percent_of_its_mean": 7}, "atoms_in_HSE06": {"orbital_that_takes_the_carrier": "By Löwdin's projections at x = 0.43 and one k-point, which can make like atoms differ, it has 18% on Hf6 (mostly d), 17% on Cu1 (mostly s), 10% on Hf3 (mostly d), 9% on O2 (mostly p), 6% on Hf5 (mostly d) and 5% on Hf4 (mostly d), and 3% on the half of the atoms that is furthest from the defect.", "bonds_and_near_distances_that_change_most_Å_from_-1_to_-2": ["Hf8–O2 3.466 → 2.511", "O2–Cu1 1.993 → 2.812", "Hf6–O9 2.246 → 2.424", "Hf5–Cu1 2.680 → 2.543", "Hf5–O2 2.086 → 2.216", "Hf5–O7 2.238 → 2.354"], "columns": "atom | place at x = 0, in Å from the defect's middle | move to x = 1, in Å | moments at x = 0 and 1, in μB | Bader charges likewise", "nearest_atoms": ["N1 | -0.78 -0.50 0.40 | 0.02 0.02 0.02 | 0.07 0.00 | -1.75 -1.76", "Cu1 | 0.78 0.50 -0.40 | 0.00 -0.09 -0.11 | 0.19 0.00 | 0.33 -0.21", "O1 | 2.09 -0.98 -0.56 | 0.00 -0.07 0.00 | 0.00 0.00 | -1.35 -1.34", "O2 | 1.65 1.81 -1.62 | 0.33 0.63 -0.42 | 0.07 0.00 | -1.33 -1.38", "Hf1 | -2.33 -1.53 1.39 | 0.01 0.01 0.00 | 0.04 0.00 | 2.70 2.71", "Hf2 | 0.22 -2.07 -0.76 | 0.01 -0.04 0.00 | 0.02 0.00 | 2.69 2.68", "Hf3 | -0.20 1.04 1.86 | 0.03 0.01 -0.02 | 0.15 0.00 | 2.59 2.66", "Hf4 | -1.88 0.60 -1.17 | 0.03 0.01 0.00 | 0.05 0.00 | 2.68 2.68", "O3 | -0.31 -0.55 -2.25 | -0.04 -0.06 0.01 | 0.00 0.00 | -1.41 -1.41", "O4 | -3.15 -0.89 -0.48 | 0.01 0.02 0.01 | 0.00 0.00 | -1.36 -1.36", "Hf5 | 3.31 0.60 -1.27 | -0.13 0.14 -0.01 | 0.02 0.00 | 2.72 2.60", "O5 | 1.59 -0.06 2.12 | 0.00 -0.01 0.00 | 0.01 0.00 | -1.37 -1.37", "Hf6 | 0.27 3.14 -0.69 | 0.17 -0.07 -0.09 | 0.18 0.00 | 2.62 2.59", "O6 | 0.98 2.65 1.24 | 0.04 -0.01 -0.02 | 0.04 0.00 | -1.36 -1.36", "Hf7 | 0.75 1.03 -3.43 | 0.01 0.04 0.07 | 0.01 0.00 | 2.76 2.69", "O7 | 4.34 -0.45 0.42 | -0.03 0.03 0.01 | 0.00 0.00 | -1.41 -1.41", "O8 | 1.93 2.51 -4.16 | 0.05 -0.19 -0.24 | 0.00 0.00 | -1.36 -1.33", "O9 | -0.80 4.76 0.44 | 0.00 0.01 -0.01 | 0.00 0.00 | -1.41 -1.40", "Hf8 | 3.62 3.62 -3.83 | -0.15 -0.09 0.08 | 0.00 0.00 | 2.77 2.78"]}, "curves_in_HSE06": {"columns": "x | Q in u½Å | the cell's energy in eV above its own minimum, of N_O–Cu_i(-1) | of N_O–Cu_i(-2). Brackets mark a point that the curve leaves out, as one charge's electrons are changing their state there or before it, and a dash one that wasn't obtained.", "points": ["-0.59 | -3.91 | 2.671 | –", "-0.47 | -3.14 | 1.459 | (2.595)", "-0.34 | -2.28 | 0.641 | (1.754)", "-0.23 | -1.56 | 0.258 | (1.329)", "0.00 | 0.00 | 0.000 | 0.902", "0.14 | 0.95 | 0.058 | 0.795", "0.29 | 1.89 | 0.190 | 0.697", "0.43 | 2.84 | 0.357 | 0.557", "0.57 | 3.79 | 0.549 | 0.375", "0.71 | 4.74 | 0.782 | 0.192", "0.86 | 5.68 | 1.074 | 0.054", "1.00 | 6.63 | 1.442 | 0.000", "1.24 | 8.20 | 2.282 | 0.188", "1.41 | 9.37 | 3.175 | 0.643", "1.58 | 10.49 | 4.381 | 1.459", "1.74 | 11.51 | 5.928 | 2.681"]}, "host_crystal": {"primitive_cell_Å": ["5.1136 0.0000 -0.0068", "0.0000 5.1816 0.0000", "-0.8647 0.0000 5.2237"], "supercell_matrix": [[-1, 2, -1], [1, 2, 1], [2, -1, -1]], "nearest_image_Å": 12.4, "means_over_directions_in_r²SCAN": {"optical_permittivity": 4.55, "static_permittivity": 17.6, "mean_longitudinal_optical_phonon_meV": 83}, "masses_of_one_band_and_valley_in_HSE06": {"electron": {"density_of_states": 1.6, "harmonic_mean": 1.3}, "hole": {"density_of_states": 3.1, "harmonic_mean": 2.7}}}, "notes_on_the_results": {"notes_with_values_in_HSE06_unless_they_name_another_method": ["This N_O–Cu_i(-1) lies 0.02 eV above the lowest that was found at that charge. The level between the two charges' lowest states is at 4.95 eV from the valence band's edge.", "N_O–Cu_i(-1) is never the lowest charge (a negative U), by at least 0.28 eV: 0 and -2 are equal at 5.23 eV from the valence band's edge.", "In HSE06, DD-r²SCAN, HISS and r²SCAN an atom moves by over 0.6 Å, so one straight vibration describes the change only roughly."]}, "run_times": ["HSE06 relaxation and search for lower electronic states in our DFT code, 3 runs (145 atoms): 33 to 54 s each on one H100.", "HSE06 in our DFT code: both charges' relaxations, the points of both curves, and the searches for lower electronic states (145 atoms): 281 s on one H100.", "HSE06 relaxation of the perfect supercell, and band edges in the primitive cell, in our DFT code (144 atoms): 19 s on one H200.", "HSE06 electron–phonon couplings with the band edges in our DFT code (145 atoms): 176 s on one H100.", "DD-r²SCAN in our DFT code: both charges' relaxations, the points of both curves, and the searches for lower electronic states (145 atoms): 440 s on one H100.", "DD-r²SCAN relaxation of the perfect supercell, and band edges in the primitive cell, in our DFT code (144 atoms): 17 s on one H200.", "HISS in our DFT code: both charges' relaxations, the points of both curves, and the searches for lower electronic states (145 atoms): 372 s on one H100.", "HISS relaxation of the perfect supercell, and band edges in the primitive cell, in our DFT code (144 atoms): 49 s on one H200.", "r²SCAN in our DFT code: both charges' relaxations, the points of both curves, and the searches for lower electronic states (145 atoms): 1,524 s on 32 vCPUs (Intel Xeon 6975P-C).", "r²SCAN relaxation of the perfect supercell, and band edges in the primitive cell, in our DFT code (144 atoms): 20 s on 32 vCPUs (AMD EPYC)."]}